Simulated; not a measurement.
{"formula": "Cs2PtAs2S6", "space_group": "P-3", "property": "band gap", "method": {"name": "HSE06, without phonons or spin–orbit coupling, but for the values that name the coupling", "program": "dft", "known_error": "In our tests on nine compounds of Pd, Pt or Ir without moments, none an oxide, fluoride or chloride, HSE06 missed the measured gap by 0.3 eV on average, either way."}, "notes": ["The change that spin–orbit coupling makes to the gap is from HSE06 made self-consistent with it."], "values": {"band_gap_eV": 1.57, "gap_type": "indirect", "valence_top_at": "A", "conduction_bottom_at": "M", "least_direct_gap_eV": 2.12, "least_direct_gap_at": "M", "band_gap_with_spin_orbit_eV": 1.62, "least_direct_gap_with_spin_orbit_eV": 2.17}, "structure": {"cell": {"a": 6.574, "c": 7.727}, "sites": [["Cs", "2d", "1/3", "2/3", 0.4107], ["Pt", "1a", 0, 0, 0], ["As", "2d", "1/3", "2/3", 0.9558], ["S", "6g", 0.1285, 0.3265, 0.8066]], "relaxed_in": "r²SCAN+rVV10", "starting_structure": "a calculated one, made by putting other elements into a structure from the Materials Project or the Crystallography Open Database and relaxing it with the learned potential PET-OMat"}, "ground_state": {"method": "r²SCAN+rVV10", "program": "dft", "energy_above_hull_meV_per_atom": 17, "band_gap_eV": 0.91, "band_gap_with_spin_orbit_eV": 0.95, "magnetic_order": "none"}, "run_times": {"this_property": ["HSE06 single point (11 atoms, 4×4×4 k-mesh): 19 s on 16 vCPUs (Intel Xeon).", "HSE06 single point with band energies (11 atoms, 18 k-points, bands at 1 k-point): 17 s on 16 vCPUs (Intel Xeon).", "HSE06+SOC single point with band energies (11 atoms, 18 k-points, bands at 1 k-point): 63 s on 16 vCPUs (Intel Xeon).", "Together these used 26 vCPU-minutes."]}}